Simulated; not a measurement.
{"formula": "NaBaFe2F9", "space_group": "P2_1/c", "property": "Bader charges", "method": {"name": "r²SCAN+U (U = 2.5 eV on Fe), with Bader's analysis of the density", "program": "our DFT code", "known_error": "In our tests on over 100 crystals, our DFT code's and VASP's mean charges of an element differed by 0.01 e in the median, and by about 0.3 e at most, in perchlorates, where our DFT code's match a calculation with all the electrons."}, "notes": ["A Bader charge is not an oxidation state: in a salt it's usually smaller, and in an alloy it also counts how the atoms share the space.", "Our own script averages the atoms' charges, and gives any maximum of the density on a bond between two like atoms of a non-metal or metalloid to those atoms.", "The remaining notes are on the crystal's structure and ground state.", "In our tests on five chlorides and bromides, the gap in r²SCAN with a U was up to 1.5 eV too narrow. We have tested no fluoride, whose gap may be several eV too narrow.", "r²SCAN+U can choose the wrong magnetic order, or give one to a crystal that really has none."], "structure": {"cell": {"a": 5.458, "b": 17.478, "c": 8.951, "beta": 125.17}, "sites": [["Na", "4e", 0.0302, 0.0383, 0.2946], ["Ba", "4e", 0.1559, 0.7138, 0.9358], ["Fe", "4e", 0.3132, 0.1236, 0.0915], ["Fe", "4e", 0.49, 0.5811, 0.7329], ["F", "4e", 0.0867, 0.5764, 0.4984], ["F", "4e", 0.1123, 0.0825, 0.5525], ["F", "4e", 0.1147, 0.208, 0.9322], ["F", "4e", 0.2859, 0.1644, 0.2783], ["F", "4e", 0.2988, 0.6652, 0.2988], ["F", "4e", 0.3249, 0.0683, 0.9042], ["F", "4e", 0.3118, 0.5792, 0.8609], ["F", "4e", 0.4915, 0.1889, 0.7805], ["F", "4e", 0.4979, 0.0314, 0.2414]], "relaxed_in": "r²SCAN+U (U = 2.5 eV on Fe)", "starting_structure": "a measured one from the Crystallography Open Database"}, "values": {"mean_charges_e": {"Na": 0.92, "Ba": 1.77, "Fe": 2.13, "F": -0.77}, "mean_basin_volumes_Å3": {"Na": 8.9, "Ba": 23.6, "Fe": 7.2, "F": 14.2}}, "ground_state": {"method": "r²SCAN+U", "program": "our DFT code", "energy_above_hull_meV_per_atom": 0, "magnetic_order": "antiferromagnetic"}, "run_times": {"this_property": ["Our DFT code, r²SCAN+U single point with Bader charges (52 atoms, 72 k-points, spin-polarised): 3.5 min on 16 vCPUs (AMD EPYC)."]}}